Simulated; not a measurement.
{"formula": "Zr6ZnC4", "space_group": "Cmcm", "property": "Bader charges", "method": {"name": "r²SCAN, with Bader's analysis of the density", "program": "our DFT code", "known_error": "In our tests on over 100 crystals, our DFT code's and VASP's mean charges of an element differed by 0.01 e in the median, and by about 0.3 e at most, in perchlorates, where our DFT code's match a calculation with all the electrons."}, "notes": ["Sites are numbered by element in the order of the structure's list, and are given only where an element's atoms differ by 0.05 e or more.", "A Bader charge is not an oxidation state: in a salt it's usually smaller, and in an alloy it also counts how the atoms share the space.", "Our own script averages the atoms' charges, and gives any maximum of the density on a bond between two like atoms of a non-metal or metalloid to those atoms.", "Electrons between the atoms, as in an electride, count as an atom's unless the density has a maximum there."], "values": {"mean_charges_e": {"Zr": 1.69, "Zn": -1.67, "C": -2.12}, "charges_of_unlike_sites_e": {"Zr1": 1.92, "Zr2": 1.2, "Zr3": 1.89, "Zr4": 1.62}, "mean_basin_volumes_Å3": {"Zr": 13.8, "Zn": 24.1, "C": 15.1}}, "structure": {"cell": {"a": 3.383, "b": 11.201, "c": 17.651}, "sites": [["Zr", "4a", 0, 0, 0], ["Zr", "4c", 0, 0.152, 0.25], ["Zr", "8f", 0, 0.2749, 0.5778], ["Zr", "8f", 0, 0.4626, 0.1507], ["Zn", "4c", 0, 0.8412, 0.25], ["C", "8f", 0, 0.0892, 0.1226], ["C", "8f", 0, 0.3613, 0.04]], "relaxed_in": "r²SCAN", "starting_structure": "a calculated one from the Alexandria database"}, "ground_state": {"method": "r²SCAN", "program": "our DFT code", "energy_above_hull_meV_per_atom": 9, "magnetic_order": "none"}, "run_times": {"this_property": ["Our DFT code, r²SCAN single point with Bader charges (22 atoms, 300 k-points): 29 s on 16 vCPUs (AMD EPYC)."]}}